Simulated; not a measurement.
{"formula": "K2NaInSb2", "space_group": "Cmce", "property": "surface energy and band edges", "of": {"face": "(0 1 0)", "termination": "K, with Sb at 1.10 Å beneath it as cut"}, "method": {"name": "r²SCAN+rVV10 on a slab, with HSE06 for the band edges that are marked so", "program": "dft", "known_error": "In our tests on ten faces, ionisation energies were on average 0.4 eV off in HSE06 and 0.8 in r²SCAN, and up to 1.1 and 1.7 too low (MgO), and seven faces' affinities 0.3 and 0.4 eV off on average, and up to 0.9 and 1.2; the surface energy is untested."}, "notes": ["The slab is bare and stoichiometric. A learned potential (PET-OMat) chose its cut and starting positions, from which r²SCAN+rVV10 relaxed it, with its middle held. A reconstruction may have been missed.", "The remaining notes are on the crystal's structure and ground state.", "Without spin–orbit coupling, a narrow gap in r²SCAN+rVV10 of a compound of Sb, Te, Hg or Tl can be too wide as well as too narrow.", "With spin–orbit coupling a gap in r²SCAN+rVV10 is usually too narrow, so it needn't be nearer the real one than the gap without."], "caution": "The crystal's structure or ground state is in some doubt; see the notes after the results.", "structure": {"cell": {"a": 13.997, "b": 16.33, "c": 6.987}, "sites": [["K", "8e", 0.25, 0.1728, 0.25], ["K", "8f", 0, 0.173, 0.7201], ["Na", "8d", 0.3815, 0, 0], ["In", "8d", 0.1326, 0, 0], ["Sb", "8e", 0.25, 0.3941, 0.25], ["Sb", "8f", 0, 0.1058, 0.2059]], "relaxed_in": "r²SCAN+rVV10", "starting_structure": "a calculated one from the Materials Project", "slab": {"atoms": 72, "thickness_A": 24.5, "surface_cell": {"a": 6.99, "b": 14.0, "gamma": 90.0}}}, "values": {"surface_energy_J_per_m2": 0.22, "ionisation_energy_eV": 2.56, "electron_affinity_eV": 1.48, "ionisation_energy_hse06_eV": 2.67, "electron_affinity_hse06_eV": 1.4, "gap_at_face_eV": 1.08, "tensile_surface_stress_averaged_over_directions_N_per_m": 0.3, "outer_atoms_move_out_from_slab_middle_A": {"K": -0.04}}, "ground_state": {"method": "r²SCAN+rVV10", "program": "dft", "energy_above_hull_meV_per_atom": 0, "magnetic_order": "none"}, "notes_on_the_results": {"notes": ["The cut breaks 8.2 K–Sb (3.61 Å) bonds per nm², besides 16.4 K–K (4.30 to 4.32 Å) contacts, for the two new faces together.", "The values leave out spin–orbit coupling, which takes the crystal's gap from 1.08 to 0.93 eV, and can move both band edges.", "The remaining notes are on the crystal's structure and ground state.", "The ground state's band edges weren't searched for again with spin–orbit coupling, so its gap with that may be too wide."]}, "run_times": {"this_property": ["The learned potential PET-OMat, first guess at the structure, which DFT may not use (24 atoms): 7 s on 4 vCPUs (Intel Xeon).", "The learned potential PET-OMat, screening and relaxations of candidate slabs, 3 runs (at most 128 atoms): from 49 s (1 face) to 5.4 min (13 faces) on 16 vCPUs (AMD EPYC), summing to 7.5 min.", "r²SCAN+rVV10 relaxation in a fixed cell (48 atoms, 6 k-points, cell with vacuum, 4 steps): 2.9 min on 4 vCPUs (Intel Xeon Platinum 8223CL).", "r²SCAN+rVV10 relaxation in a fixed cell, 9 runs (cell with vacuum): from 15 s (24 atoms, 6 k-points, 5 steps) to 93 s (96 atoms, 3 k-points, 6 steps) on 16 vCPUs, summing to 8.7 min.", "r²SCAN+rVV10 single point, 6 runs: from 19 s (24 atoms, 18 k-points) to 97 s (48 atoms, 6 k-points, cell with vacuum) on 4 vCPUs (Intel Xeon), summing to 3.7 min.", "r²SCAN+rVV10 single point, 13 runs: from 9 s (24 atoms, 6 k-points, cell with vacuum) to 52 s (48 atoms, 15 k-points, cell with vacuum) on 16 vCPUs, summing to 7.0 min.", "r²SCAN+rVV10 single point with band energies, 6 runs: from 9 s (24 atoms, 24 k-points, bands at 1 k-point) to 3.5 min (96 atoms, 3 k-points, bands at 10 k-points, cell with vacuum) on 16 vCPUs, summing to 11 min.", "r²SCAN+rVV10 single point with band energies (24 atoms, 12 k-points, bands at 1 k-point): 16 s on 4 vCPUs (Intel Xeon).", "HSE06 single point with band energies (24 atoms, 12 k-points, bands at 4 k-points): 35 s on 32 vCPUs (AMD EPYC).", "HSE06 single point, 5 runs (cell with vacuum): from 61 s (24 atoms, 6 k-points) to 5.1 min (72 atoms, 2 k-points) on 16 vCPUs, summing to 14 min.", "Together these used 13 vCPU-hours.", "These runs were for 5 cuts of its faces together."]}}